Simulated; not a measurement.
{"formula": "Zr2C", "space_group": "Fd-3m", "property": "phonon spectrum", "method": {"name": "harmonic phonons by finite displacements in r²SCAN", "program": "The DFT code for the forces and phonopy 4.13 for the interpolation, with our own scripts for the force constants and sums", "known_error": "In our tests on crystals that r²SCAN makes metals without moments, the entropy at 298 K was typically 2% from the measured one and at worst 13% too low (13 crystals), the highest optical frequency at Γ, without any longitudinal shift, typically 4% and at worst 14% (14), and the zone's boundary wasn't tested."}, "notes": ["The force constants are from frozen waves at 3 distinct wavevectors, on a superlattice that is at least 13 Å across.", "The electrons are smeared by 0.15 eV, which weakens any anomaly that comes from the Fermi surface.", "The sums over the modes are given whether or not the crystal survives to each temperature, and leave out anharmonicity, thermal expansion and the electrons' part.", "The k-points can move a metal's low modes far: in our tests a denser mesh raised one by half in one metal, and made a large imaginary one real in another.", "An instability that the Fermi surface causes between the calculated wavevectors could be missed, as could a weak one to a uniform strain.", "The Debye temperature is that of a Debye spectrum with the same mean frequency, and can lie far from the usual one, which rests on the sound waves.", "The dispersion's lines are in the reciprocal axes of the conventional cell, and run from Γ up to the wave that doubles the primitive cell. A point with * is interpolated, which is least sure for the lowest branches, and can make a real mode imaginary."], "values": {"has_imaginary_modes": false, "highest_frequency_cm-1": 609, "optical_frequencies_at_gamma_cm-1": [166, 166, 166, 170, 170, 170, 173, 173, 173, 185, 185, 201, 201, 201, 202, 202, 244, 244, 244, 248, 268, 512, 512, 512, 517, 517, 517, 538, 538, 604, 604, 604, 609], "frequencies_at_zone_boundary_cm-1": {"L": [78, 78, 128, 128, 148, 149, 171, 172, 172, 179, 179, 183, 191, 191, 191, 191, 206, 206, 214, 219, 239, 239, 248, 254, 512, 513, 525, 525, 527, 527, 531, 531, 598, 607, 609, 609], "X": [116, 116, 131, 131, 155, 155, 160, 160, 164, 164, 180, 180, 190, 190, 197, 197, 198, 198, 226, 226, 228, 228, 249, 249, 513, 513, 521, 521, 523, 523, 530, 530, 601, 601, 607, 607]}, "dispersion_cm-1": {"(ζ, 0, 0)": {"ζ = 0": [0, 0, 0, 166, 166, 166, 170, 170, 170, 173, 173, 173, 185, 185, 201, 201, 201, 202, 202, 244, 244, 244, 248, 268, 512, 512, 512, 517, 517, 517, 538, 538, 604, 604, 604, 609], "ζ = 1/2*": [69, 69, 94, 152, 152, 164, 164, 165, 167, 170, 180, 180, 187, 190, 198, 198, 198, 202, 208, 238, 238, 240, 248, 259, 514, 514, 520, 520, 520, 522, 532, 536, 602, 606, 606, 606], "ζ = 1": [116, 116, 131, 131, 155, 155, 160, 160, 164, 164, 180, 180, 190, 190, 197, 197, 198, 198, 226, 226, 228, 228, 249, 249, 513, 513, 521, 521, 523, 523, 530, 530, 601, 601, 607, 607]}, "(ζ, ζ, 0)": {"ζ = 0": [0, 0, 0, 166, 166, 166, 170, 170, 170, 173, 173, 173, 185, 185, 201, 201, 201, 202, 202, 244, 244, 244, 248, 268, 512, 512, 512, 517, 517, 517, 538, 538, 604, 604, 604, 609], "ζ = 1/2*": [74, 95, 123, 136, 147, 148, 158, 174, 177, 177, 178, 179, 190, 190, 194, 197, 203, 205, 209, 228, 238, 238, 249, 252, 513, 516, 517, 520, 526, 529, 530, 533, 601, 605, 608, 609], "ζ = 1": [116, 116, 131, 131, 155, 155, 160, 160, 164, 164, 180, 180, 190, 190, 197, 197, 198, 198, 226, 226, 228, 228, 249, 249, 513, 513, 521, 521, 523, 523, 530, 530, 601, 601, 607, 607]}, "(ζ, ζ, ζ)": {"ζ = 0": [0, 0, 0, 166, 166, 166, 170, 170, 170, 173, 173, 173, 185, 185, 201, 201, 201, 202, 202, 244, 244, 244, 248, 268, 512, 512, 512, 517, 517, 517, 538, 538, 604, 604, 604, 609], "ζ = 1/4*": [47, 47, 96, 150, 150, 156, 169, 169, 175, 177, 177, 179, 188, 188, 198, 198, 202, 204, 204, 237, 242, 242, 249, 261, 513, 515, 517, 517, 523, 523, 535, 535, 601, 607, 607, 608], "ζ = 1/2": [78, 78, 128, 128, 148, 149, 171, 172, 172, 179, 179, 183, 191, 191, 191, 191, 206, 206, 214, 219, 239, 239, 248, 254, 512, 513, 525, 525, 527, 527, 531, 531, 598, 607, 609, 609]}}, "density_of_states": {"bin_width_cm-1": 40, "percent_of_modes": [0, 2, 4, 12, 27, 15, 7, 0, 0, 0, 0, 0, 9, 14, 1, 10]}, "mean_frequency_cm-1": 304, "mean_frequency_by_element_cm-1": {"Zr": 189, "C": 534}, "debye_temperature_of_the_mean_frequency_K": 584, "widest_gap_cm-1": 244, "branch_groups": [{"branches": 24, "range_cm-1": [0, 268], "kinetic_energy_percent": {"Zr": 98}}, {"branches": 8, "range_cm-1": [512, 538], "kinetic_energy_percent": {"C": 96}}, {"branches": 4, "range_cm-1": [598, 609], "kinetic_energy_percent": {"C": 97}}], "zero_point_energy_meV_per_atom": 56.6, "vibrational_free_energy_meV_per_atom": {"50 K": 56, "100 K": 55, "200 K": 44, "298 K": 25, "600 K": -71, "1000 K": -256}, "vibrational_entropy_J_per_K_mol_atoms": {"50 K": 1.1, "100 K": 5.5, "200 K": 14.9, "298 K": 22.4, "600 K": 37.9, "1000 K": 50.2}, "isochoric_heat_capacity_J_per_K_mol_atoms": {"50 K": 3.1, "100 K": 9.9, "200 K": 17.0, "298 K": 20.3, "600 K": 23.6, "1000 K": 24.4}, "isochoric_specific_heat_at_298_K_J_per_g_K": 0.314, "mean_on_site_force_constant_N_per_m": {"Zr": 218, "C": 207}, "rms_displacement_along_one_axis_at_298_K_Å": {"Zr": 0.06, "C": 0.07}, "rms_displacement_along_one_axis_at_0_K_Å": {"Zr": 0.033, "C": 0.054}}, "structure": {"origin_choice": 2, "cell": {"a": 9.428}, "sites": [["Zr", "32e", 0.2432, 0.2432, 0.2432], ["C", "16c", 0, 0, 0]], "relaxed_in": "r²SCAN", "starting_structure": "a calculated one from the Open Quantum Materials Database"}, "ground_state": {"method": "r²SCAN", "program": "dft", "energy_above_hull_meV_per_atom": 0, "magnetic_order": "none"}, "notes_on_the_results": {"notes": ["The zone's boundary is listed only where a wave doubles the cell. The softest mode there has 94% of its kinetic energy on Zr, and moves the atoms mostly across the wavevector."]}, "run_times": {"this_property": ["r²SCAN single point (12 atoms, 8×8×8 k-mesh): 17 s on 4 vCPUs (Intel Xeon).", "r²SCAN single point, 12 runs: from 17 s (12 atoms, 8×8×8 k-mesh) to 77 s (24 atoms, 256 k-points) on 16 vCPUs, summing to 7.6 min.", "phonopy, phonon spectrum and thermal properties from given force constants (12 atoms): 2 s on 4 vCPUs (AMD EPYC).", "phonopy, phonon density of states from given force constants (12 atoms): 2 s on 4 vCPUs (AMD EPYC).", "phonopy, phonon dispersion from given force constants (12 atoms): 2 s on 4 vCPUs (AMD EPYC).", "Together these used 2.1 vCPU-hours."]}}